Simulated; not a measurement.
{"formula": "Ta3Te4", "space_group": "C2/m", "property": "surface energy and work function", "of": {"face": "(1 0 0)", "terminations": ["half a plane of Ta, with Te at 1.35 Å beneath it as cut", "half a plane of Ta, with Te at 1.35 Å beneath it as cut"]}, "method": {"name": "r²SCAN on a slab", "program": "dft", "known_error": "In our r²SCAN tests on four faces of Fe and Ni, work functions were 0.25 to 1.0 eV too low, and Fe's mean surface energy matched measurement; other magnets' are untested."}, "notes": ["The slab was started in the crystal's magnetic order, and no other was tried at the face.", "The surface stress is rough: in our test on one face of a metal, it went from 0.8 to 1.9 N/m with the mesh and the thickness.", "The moments are sizes, for each element's outermost atoms, however deep those lie. Each is within a sphere whose radius is about 0.4 of its atom's shortest bond, so a change in that bond at the face changes the value by that alone.", "The cut leaves half of one plane on each side, and a face that ends in a whole plane can have very different values.", "The cut breaks 12.2 Ta–Te (2.77 to 2.84 Å) and 6.1 Ta–Ta (3.57 to 3.62 Å) bonds per nm², for the two new faces together.", "The slab's two sides end in the same planes, but their atoms may lie differently, so its energy and stress are their means, and any pair of numbers has one for each.", "The slab is bare and stoichiometric. A learned potential (PET-OMat) chose its cut and starting positions, from which r²SCAN relaxed it, with its middle held. A reconstruction may have been missed, and no other thickness was tried.", "The values leave out spin–orbit coupling.", "The remaining notes are on the crystal's structure and ground state.", "The magnetic orders were compared without spin–orbit coupling, which is strong on Ta, and can change which is lowest."], "caution": "Some of these results are doubtful; see the notes after them.", "values": {"mean_surface_energy_J_per_m2": null, "work_function_eV": [4.52, 4.79], "mean_tensile_surface_stress_averaged_over_directions_N_per_m": -0.3, "outer_atoms_move_out_from_slab_middle_A": [{"Ta": {"least": -1.38, "greatest": -1.24}}, {"Ta": -1.21}], "moment_within_spheres_of_topmost_atoms_μB": [{"Ta": 0.0}, {"Ta": 0.0}], "their_moment_within_spheres_in_the_crystal_μB": [{"Ta": 0.6}, {"Ta": 0.6}]}, "structure": {"cell": {"a": 15.066, "b": 3.621, "c": 6.814, "beta": 114.56}, "sites": [["Ta", "2a", 0, 0, 0], ["Ta", "4i", 0.2551, 0, 0.3374], ["Te", "4i", 0.0987, 0, 0.4463], ["Te", "4i", 0.3598, 0, 0.026]], "relaxed_in": "r²SCAN", "starting_structure": "a guess, made by putting other elements into a known structure and scaling its cell", "slab": {"atoms": 56, "thickness_A": 13.7, "surface_cell": {"a": 9.94, "b": 9.94, "gamma": 86.5}}}, "ground_state": {"method": "r²SCAN", "program": "dft", "energy_above_hull_meV_per_atom": 140, "magnetic_order": "antiferromagnetic"}, "notes_on_the_results": {"notes": ["Relaxed in a learned potential, the crystal would itself distort in this face's cell. That may have lowered the surface energy by up to 0.05 J/m², so it isn't given as a value. The slab's free planes may have distorted too, so its other values are less sure.", "Relaxing forms new Ta–Ta bonds of 2.59 Å in place of severed ones.", "It moves Ta atoms by up to 2.9 Å, so the values are of a face that has rearranged, and may no longer end as it was cut.", "The atoms of so soft a crystal can stay where the learned potential left them, with forces under the limit, so the outer atoms' moves are unsure.", "Another cut of this face gives 0.77 J/m², as the mean of its two sides.", "Another cut of this face, which the learned potential puts about as low or lower, wasn't calculated to the end or failed a check.", "The remaining notes are on the crystal's structure and ground state.", "Another structure of this formula, one built by analogy with a form of Nb₃Te₄, in space group P6_3/m, lies 78 meV per atom below the crystal.", "Only some starts reach its moments, and DFT often gives such a metal moments that the real one lacks, so this one's may not be real."]}, "run_times": {"this_property": ["The learned potential PET-OMat, first guess at the structure, which DFT may not use (14 atoms): 11 s on 4 vCPUs (AMD EPYC).", "The learned potential PET-OMat, screening and relaxations of candidate slabs, 4 runs (at most 96 atoms): from 82 s (1 face) to 6.8 min (15 faces) on 16 vCPUs, summing to 13 min.", "r²SCAN relaxation in a fixed cell, 6 runs (spin-polarised, cell with vacuum): from 2.4 min (28 atoms, 30 k-points, 6 steps) to 55 min (56 atoms, 16 k-points, 42 steps) on 16 vCPUs (AMD EPYC), summing to 93 min.", "r²SCAN single point, 9 runs: from 68 s (14 atoms, 616 k-points, spin-polarised) to 11 min (70 atoms, 24 k-points, spin-polarised, cell with vacuum) on 16 vCPUs (AMD EPYC), summing to 37 min.", "Together these used 38 vCPU-hours.", "These runs were for 5 cuts of its faces together."]}}